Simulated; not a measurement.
{"formula": "NH4NbO(C2O4)2·4H2O", "space_group": "P2_1/m", "property": "band gap", "method": {"name": "HSE06, without phonons or spin–orbit coupling, but for the values that name the coupling", "program": "dft", "known_error": "In our tests on crystals of molecules or rare-gas atoms, HSE06's gap was 2 to 4.6 eV narrower than our G₀W₀'s and 3.8 narrower than one measured band gap, though 0.3 above one edge of absorption."}, "notes": ["Coordinates of k are in the reciprocal axes of the conventional cell."], "structure": {"cell": {"a": 6.158, "b": 11.669, "c": 7.785, "beta": 100.98}, "sites": [["N", "2e", 0.0435, 0.25, 0.3588], ["H", "2e", 0.009, 0.25, 0.225], ["H", "2e", 0.9017, 0.25, 0.4095], ["H", "4f", 0.0682, 0.1808, 0.8869], ["H", "4f", 0.1357, 0.1785, 0.4035], ["H", "4f", 0.1728, 0.0333, 0.7214], ["H", "4f", 0.2187, -0.0037, 0.917], ["H", "4f", 0.4989, 0.6827, 0.9144], ["Nb", "2e", 0.6203, 0.25, 0.7764], ["C", "4f", 0.2768, 0.5366, 0.4019], ["C", "4f", 0.34, 0.0045, 0.232], ["O", "2e", 0.3447, 0.25, 0.6878], ["O", "2e", 0.5759, 0.25, 0.0442], ["O", "2e", 0.9897, 0.25, 0.9161], ["O", "4f", 0.1154, 0.0381, 0.83], ["O", "4f", 0.2386, 0.0331, 0.5105], ["O", "4f", 0.2727, 0.6459, 0.4152], ["O", "4f", 0.3605, 0.1066, 0.2039], ["O", "4f", 0.3686, 0.5784, 0.1289]], "relaxed_in": "r²SCAN+rVV10", "starting_structure": "a measured one from the Crystallography Open Database"}, "values": {"band_gap_eV": 5.19, "gap_type": "indirect, but nearly direct", "valence_top_at": "zone-boundary point k = (0.5, 0, 0)", "conduction_bottom_at": "zone-boundary point k = (0.5, 0, −0.5)", "least_direct_gap_eV": 5.2, "least_direct_gap_at": "zone-boundary point k = (0.5, 0, −0.5)", "band_gap_with_spin_orbit_eV": 5.19}, "ground_state": {"method": "r²SCAN+rVV10", "program": "dft", "energy_above_hull_meV_per_atom": 43, "band_gap_eV": 3.88, "magnetic_order": "none"}, "notes_on_the_results": {"notes": ["Spin–orbit coupling doesn't change the gap in r²SCAN on this structure, and so is taken not to change HSE06's.", "The remaining notes are on the crystal's structure and ground state.", "Its volume ends 5% smaller than in the measured structure from which it began. The calculation leaves out thermal and zero-point expansion."]}, "run_times": {"this_property": ["HSE06 single point with band energies (62 atoms, 12 k-points, bands at 9 k-points): 36 s on 16 vCPUs (Intel Xeon).", "r²SCAN single point, 2 runs (62 atoms): 8 s (24 k-points) and 16 s (90 k-points) on 16 vCPUs (Intel Xeon).", "r²SCAN single point with band energies, 2 runs (62 atoms, 24 k-points): 26 s (bands at 76 k-points) and 26 s (bands at 49 k-points) on 16 vCPUs (Intel Xeon).", "r²SCAN+SOC single point with band energies (62 atoms, 24 k-points, with a search for the band edges over many further k-points): 55 s on 16 vCPUs (Intel Xeon).", "Together these used 45 vCPU-minutes.", "Of these, the runs added for a study of the band edges with spin–orbit coupling (methods run: r²SCAN, r²SCAN+SOC) used 35 vCPU-minutes.", "A calculation may also rest on runs that weren't added for it."]}}